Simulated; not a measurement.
{"series": "Loss of CF3 from Sb(CF3)Z2 as a radical, in the gas", "what_changes": "the ligand Z, which stays", "about": "These values are gathered from the members' own records, and the series may have further members that aren't given here. A pair of members is compared in the methods that have both. The methods disagree on it if two put it in opposite orders, each by more than any stated margin, and it's otherwise too close to tell if one is within that margin. Signs are counted likewise. A percentage is null where the mean size is within the margin. Agreement between methods doesn't show that they're right.", "quantities": [{"quantity": "the reaction's enthalpy at 298 K, in kJ/mol", "methods_and_checks": ["Single points, in Gaussian bases, on PBE0-D3(BJ) structures, with shared vibrational and spin–orbit terms. CCSD(T) is in a triple-zeta basis, with MP2's correction to quadruple zeta. A member may never have been made. The check that follows covers only the members that are marked as within it. On 36 measured main-group bond enthalpies (nearly all to H, halogens or alkyls, and none of them to Ga or In), ωB97M-V is off by a mean of 10 kJ/mol (3.1%), and passes the marks that were set beforehand."], "members": [{"member": "Sb(CF3)3 (Z = CF3, trifluoromethyl)", "note": "It's within the check.", "ωB97M-V": 229.5, "PBE0-D3(BJ)": 213.4, "r²SCAN-D4": 210.4, "ωB97M(2)": 230.9, "CCSD(T)": 226.0}, {"member": "Sb(CF3)Cl2 (Z = Cl)", "note": "It's within the check.", "ωB97M-V": 221.9, "PBE0-D3(BJ)": 206.2, "r²SCAN-D4": 202.4, "ωB97M(2)": 223.8, "CCSD(T)": 220.2}], "agreement": {"margin": 4.0, "all methods": {"on_each_member's_sign": {"agree": 2, "disagree": 0}, "on_each_pair's_order": {"agree": 1, "disagree": 0}}, "PBE0-D3(BJ) against ωB97M-V": {"on_each_member's_sign": {"agree": 2, "disagree": 0}, "on_each_pair's_order": {"agree": 1, "disagree": 0}, "mean_difference": -15.9, "mean_absolute_difference_as_percent_of_the_mean_size": 7.0, "mean_absolute_difference_in_changes_between_members_as_percent_of_their_mean_size": 5.3}, "r²SCAN-D4 against ωB97M-V": {"on_each_member's_sign": {"agree": 2, "disagree": 0}, "on_each_pair's_order": {"agree": 1, "disagree": 0}, "mean_difference": -19.3, "mean_absolute_difference_as_percent_of_the_mean_size": 8.6, "mean_absolute_difference_in_changes_between_members_as_percent_of_their_mean_size": 5.3}, "ωB97M(2) against ωB97M-V": {"on_each_member's_sign": {"agree": 2, "disagree": 0}, "on_each_pair's_order": {"agree": 1, "disagree": 0}, "mean_difference": 1.65, "mean_absolute_difference_as_percent_of_the_mean_size": 0.7, "mean_absolute_difference_in_changes_between_members_as_percent_of_their_mean_size": 6.6}, "CCSD(T) against ωB97M-V": {"on_each_member's_sign": {"agree": 2, "disagree": 0}, "on_each_pair's_order": {"agree": 1, "disagree": 0}, "mean_difference": -2.6, "mean_absolute_difference_as_percent_of_the_mean_size": 1.2, "mean_absolute_difference_in_changes_between_members_as_percent_of_their_mean_size": 23.7}}}, {"quantity": "the length of the bond that breaks, in Å", "methods_and_checks": ["Relaxed in PBE0-D3(BJ), in the DFT code. On 33 measured gas-phase bond lengths, PBE0-D3(BJ) is off by a mean of 0.009 Å (0.5%), and passes the marks that were set beforehand."], "members": [{"member": "Sb(CF3)3 (Z = CF3, trifluoromethyl)", "PBE0-D3(BJ)": 2.224}, {"member": "Sb(CF3)Cl2 (Z = Cl)", "PBE0-D3(BJ)": 2.233}]}]}